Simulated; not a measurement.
{"formula": "Y3Fe5O12", "space_group": "Ia-3d", "property": "relaxed structure and ground state", "method": {"name": "PBE+U (U = 3.5 eV on Fe)", "program": "dft", "in_general": "The crystal is relaxed with density functional theory in a plane-wave PAW code, using PBE+U, with spin. That is PBE, a GGA functional, with Dudarev's U of 2.4 eV on V, 2.8 eV on Cr, 3.9 eV on Mn, 3.5 eV on Fe, 3.32 eV on Co, 6.2 eV on Ni, 4.38 eV on Mo and 6.2 eV on W. DFT starts from a learned potential's guess (PET-MAD or PET-OMat) where that lies near the starting structure, and from the starting structure too where the guess goes far. A few collinear magnetic orders are tried wherever a moment survives, and the relaxation keeps the starting symmetry unless such an order, or an order of the orbitals, lowers it. All this is at 0 K, for perfectly ordered crystals, without zero-point energy, spin–orbit coupling or long-range dispersion forces. Each U acts on the metal's d orbitals, made orthogonal to its neighbours' orbitals. The values are those that Wang et al. use (2021, Sci. Rep. 11, 15496), but we refitted V's, Cr's and Fe's to measured enthalpies, since theirs act on other orbitals and are too strong on these. With a U the d electrons can settle in several states. So where a magnetic ion's electrons have a choice of orbitals, or a magnet has little or no gap, the DFT code searches for the lowest state within the cell. Where its orbitals have less symmetry than the crystal, the atoms are free to follow.", "caveats": ["The reference energies of O₂, F₂, Cl₂ and each metal with a U, and most values of U, were fitted to measured formation enthalpies, which may have included this crystal's."]}, "structure": {"cell": {"a": 12.493}, "sites": [["Y", "24c", 0.125, 0, 0.25], ["Fe", "16a", 0, 0, 0], ["Fe", "24d", 0.375, 0, 0.25], ["O", "96h", 0.0263, 0.0569, 0.6511]], "relaxed_in": "PBE+U (U = 3.5 eV on Fe)", "starting_structure": "a measured one from the Crystallography Open Database", "before_relaxation": {"space_group": "Ia-3d", "cell": {"a": 12.375}, "sites": [["Y", "24c", 0.125, 0, 0.25], ["Fe", "16a", 0, 0, 0], ["Fe", "24d", 0.375, 0, 0.25], ["O", "96h", 0.0269, 0.057, 0.6501]]}}, "values": {"volume_Å3_per_atom": 12.19, "density_g_per_cm3": 5.03, "formation_energy_eV_per_atom": -2.528, "band_gap_eV": 1.73, "least_direct_gap_eV": 1.84, "magnetic_order": "ferrimagnetic", "net_spin_moment_μB_per_formula_unit": 5.0, "largest_atomic_spin_moment_μB": 3.87}, "measured": ["Measured at an unlisted temperature: a = 12.375 Å (Nakatsuka et al., Acta Crystallographica B, 1995; COD 2101364). The relaxed volume is 2.9% larger. In the measured cell, the relaxed fractional coordinates put every atom within 0.02 Å of its measured place."], "notes_on_the_results": {"notes": ["Relaxed Y₃Fe₅O₁₂: space group Ia-3d, 80 atoms in the primitive cell, 12.19 Å³ per atom, 5.03 g/cm³", "Neighbours: Y has 8 O (4 at 2.37 and 4 at 2.46 Å). Fe1 has 6 O at 2.04 Å [FeO₆ octahedron, angles 83 to 97°]. Fe2 has 4 O at 1.88 Å [FeO₄ tetrahedron, angles 98 to 115°]. O has 2 Fe at 1.88 and 2.04 Å (125° apart) and 2 Y at 2.37 and 2.46 Å. The shortest Y–Fe distance is 3.12 Å, Fe–Fe 3.49 Å and Y–Y 3.83 Å.", "Formation energy: −2.528 eV per atom, from hcp Y (space group P6_3/mmc), Fe's fitted energy and O₂'s fitted energy.", "Magnetism: ferrimagnetic, with a net moment of 5.00 μB per formula unit (μ₀M = 0.239 T). Spins are opposed in all of the Fe1–Fe2 pairs at 3.49 Å and in none of the Fe2–Fe2 pairs at 3.83 Å. The moments within atomic spheres, whose radii are about 0.4 of each atom's shortest bond and so grow with it, are Fe1 −3.87, Fe2 3.61, O 0.07 μB.", "This is the lowest state found from 79 collinear starts. On the structure relaxed from parallel spins, rougher runs with fewer k-points give the states these energies in meV per Fe, by the share of pairs that are opposed: this order (all of Fe1–Fe2 at 3.50 Å, none of Fe2–Fe2 at 3.84 Å and none of Fe1–Fe1 at 5.43 Å), −223; 5/6 of Fe1–Fe2 at 3.50 Å, 1/4 of Fe2–Fe2 at 3.84 Å and 1/4 of Fe1–Fe1 at 5.43 Å, −195; 3/4 of Fe1–Fe2 at 3.50 Å, half of Fe2–Fe2 at 3.84 Å and 5/8 of Fe1–Fe1 at 5.43 Å, −183; parallel, 0. With each relaxed and with the full k-points, this state lies 231 meV per Fe below parallel spins. The list leaves out further states, from −181 up.", "Occupations of the d shells' natural orbitals, out of 1 for each spin, with U = 3.5 eV on Fe: Fe1, majority 1.00 × 3, 0.98 × 2 and minority 0.30 × 2, 0.09 × 3; Fe2, majority 1.00, 0.99 × 4 and minority 0.25 × 2, 0.20, 0.15, 0.13.", "Band gap (PBE+U): 1.73 eV, from the top of the valence bands at Γ in the majority spin to the bottom of the conduction bands at Γ in the other. The least direct gap within one spin is 1.84 eV, at Γ."]}, "run_times": {"this_calculation": ["The learned potential PET-OMat, first guess at the structure, which DFT may not use (80 atoms): 10 s on 4 vCPUs (Intel Xeon).", "PBE+U single point, 71 runs (spin-polarised): from 21 s (80 atoms, 2×2×2 k-mesh, light settings) to 3.8 min (80 atoms, 4×4×4 k-mesh) on 16 vCPUs, summing to 67 min.", "PBE+U single point, 12 runs (80 atoms, 2×2×2 k-mesh, light settings): from 51 s to 2.8 min (spin-polarised) on 4 vCPUs, summing to 20 min.", "PBE+U relaxation, 2 runs (80 atoms, 3×3×3 k-mesh, spin-polarised, 5 steps): 3.0 to 5.3 min each on 16 vCPUs.", "PBE+U single point with band energies, 2 runs (80 atoms, 4×4×4 k-mesh, spin-polarised): 2.0 min (bands at 2 k-points) and 2.8 min (bands at 8 k-points) on 16 vCPUs (Intel Xeon).", "Together these used 23 vCPU-hours."]}}